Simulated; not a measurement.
{"formula": "C16H16HgN2O8S2", "space_group": "P-1", "property": "orbital make-up of the electronic states", "method": {"name": "r²SCAN+rVV10, with Löwdin's projections of the states", "program": "our DFT code", "known_error": "In our tests on 61 crystals, our DFT code and VASP agreed within 0.05 eV on a centre and 1 point on a share nine times in ten, but another choice of orbitals often changes a share by 10 to 60% of itself, and typically moves a centre by 0.1 eV, or by 0.3 for an early metal's d and 0.7 for a metal's p."}, "notes": ["Our DFT code projects the states on free atoms' orbitals, made orthogonal by Löwdin's method, and our own script averages over energy, so counts and shares are approximate.", "A shell's centre is the mean energy of the middle 80% of its filled states, over all its element's atoms, and its marks are the means around their 10% and 90% points. Its count includes its share of the bonds, so a formally empty shell has one too.", "What a shell has below the lowest energy that is counted, as in the 2s bands of N, O and F, is left out, so its count can be short.", "Energies are from the valence-band top, and states are counted down to −12 eV, or −17 for Hg 5d. A shell may have gaps between its marks, so its centre is a mean and needn't be a level. Weight in a distant band can pull a mark far out, and the centre too.", "The shares of the highest filled and the lowest empty state are means over any states that are degenerate with them. Those within 0.3 eV can differ, since a flatter band nearby can outweigh that state.", "The rest of the states lies in shells that aren't named, such as most elements' outer s, or in no orbital, as between the atoms. Most metals' empty p shells aren't projected on, so their neighbours' counts and shares take in part of that weight.", "These states are calculated without spin–orbit coupling, which would split Hg 5d.", "The remaining notes are on the crystal's structure and ground state.", "In a crystal of molecules, the gap in r²SCAN+rVV10 was typically 35 to 45% narrower than by G₀W₀ in our tests."], "structure": {"cell": {"a": 7.587, "b": 8.183, "c": 7.906, "alpha": 78.08, "beta": 70.83, "gamma": 85.08}, "sites": [["N", "2i", 0.0692, 0.8266, 0.6736], ["H", "2i", 0.0467, 0.4018, 0.8422], ["H", "2i", 0.0638, 0.3186, 0.6435], ["H", "2i", 0.0961, 0.5152, 0.2972], ["H", "2i", 0.2199, 0.4579, 0.0265], ["H", "2i", 0.2983, 0.1864, 0.4573], ["H", "2i", 0.3203, 0.4893, 0.4677], ["H", "2i", 0.394, 0.9561, 0.3412], ["H", "2i", 0.4323, 0.3401, 0.7754], ["Hg", "1a", 0, 0, 0], ["C", "2i", 0.0284, 0.627, 0.2437], ["C", "2i", 0.3216, 0.5386, 0.9198], ["C", "2i", 0.335, 0.7052, 0.9267], ["C", "2i", 0.4033, 0.2665, 0.3533], ["C", "2i", 0.4162, 0.4329, 0.3592], ["C", "2i", 0.4448, 0.471, 0.7766], ["C", "2i", 0.4724, 0.8054, 0.7873], ["C", "2i", 0.4878, 0.9843, 0.7735], ["O", "2i", 0.0511, 0.2298, 0.1758], ["O", "2i", 0.121, 0.7444, 0.5501], ["O", "2i", 0.137, 0.9683, 0.6516], ["O", "2i", 0.3785, 0.0676, 0.8764], ["S", "2i", 0.196, 0.7874, 0.1201]], "relaxed_in": "r²SCAN+rVV10", "starting_structure": "a measured one from the Crystallography Open Database"}, "values": {"filled_shells": {"N 2p": {"electrons_per_atom": 1.8, "centre_eV": -7.73, "lower_mark_eV": -8.0, "upper_mark_eV": -7.0}, "H 1s": {"electrons_per_atom": 0.7, "centre_eV": -5.66, "lower_mark_eV": -9.9, "upper_mark_eV": -2.8}, "Hg 5d": {"electrons_per_atom": 9.9, "centre_eV": -5.67, "lower_mark_eV": -7.0, "upper_mark_eV": -4.3}, "C 2p": {"electrons_per_atom": 2.8, "centre_eV": -4.95, "lower_mark_eV": -9.3, "upper_mark_eV": -1.3}, "O 2p": {"electrons_per_atom": 4.5, "centre_eV": -3.21, "lower_mark_eV": -8.0, "upper_mark_eV": -0.4}, "S 3p": {"electrons_per_atom": 3.7, "centre_eV": -3.9, "lower_mark_eV": -7.4, "upper_mark_eV": -0.8}}, "shares_within_0.3_eV_of_the_valence_band_top_percent": {"O 2p": 89, "C 2p": 4, "S 3p": 3, "Hg 5d": 1, "H 1s": 1, "the rest": 2}, "shares_within_0.3_eV_of_the_conduction_band_bottom_percent": {"C 2p": 70, "O 2p": 19, "S 3p": 2, "the rest": 9}, "shares_of_the_highest_filled_state_percent": {"O 2p": 90, "C 2p": 4, "S 3p": 2, "Hg 5d": 2, "H 1s": 1, "the rest": 2}, "shares_of_the_lowest_empty_state_percent": {"C 2p": 70, "O 2p": 18, "S 3p": 2, "the rest": 10}}, "ground_state": {"method": "r²SCAN+rVV10", "program": "our DFT code", "energy_above_hull_meV_per_atom": 429, "magnetic_order": "none"}, "notes_on_the_results": {"notes": ["The remaining notes are on the crystal's structure and ground state.", "Its volume ends 6% smaller than in the measured structure from which it began. The calculation leaves out thermal and zero-point expansion."]}, "run_times": {"this_property": ["Our DFT code, r²SCAN+rVV10 single point with density of states (45 atoms, 48 k-points, 448-point k-mesh for the density of states): 89 s on 16 vCPUs (AMD EPYC)."]}}